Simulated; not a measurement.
{"formula": "La2Ir4InAs3", "space_group": "P-4m2", "property": "Mössbauer parameters", "of": {"nucleus": "193Ir"}, "method": {"name": "r²SCAN", "program": "dft", "known_error": "These runs use's own PAW data, which differ from the ground state's."}, "notes": ["Spin–orbit coupling is left out, which can move the gradients at and beside Ir and In. In our tests it moved some heavy elements' by next to nothing, and Bi's in Bi₂Se₃ by over half."], "values": {"sites": {"Ir1": {"isomer_shift_mm_per_s": -1.09, "quadrupole_splitting_mm_per_s": -1.63, "Vzz_1e21_V_per_m2": -10.5, "asymmetry": 0, "Vzz_axis": "along c"}, "Ir2": {"isomer_shift_mm_per_s": -1.07, "quadrupole_splitting_mm_per_s": -1.31, "Vzz_1e21_V_per_m2": -8.52, "asymmetry": 0, "Vzz_axis": "along c"}, "Ir3": {"isomer_shift_mm_per_s": 0.07, "quadrupole_splitting_mm_per_s": -2.9, "Vzz_1e21_V_per_m2": -17.4, "asymmetry": 0.72, "Vzz_axis": "along c (towards a neighbouring As)"}}, "mean_isomer_shift_mm_per_s": -0.51}, "structure": {"cell": {"a": 4.186, "c": 11.022}, "sites": [["La", "2g", 0, 0.5, 0.2432], ["Ir", "1a", 0, 0, 0], ["Ir", "1b", 0.5, 0.5, 0], ["Ir", "2g", 0, 0.5, 0.6549], ["In", "1c", 0.5, 0.5, 0.5], ["As", "1d", 0, 0, 0.5], ["As", "2g", 0, 0.5, 0.872]], "relaxed_in": "r²SCAN", "starting_structure": "a calculated one from the Alexandria database"}, "ground_state": {"method": "r²SCAN", "program": "dft", "energy_above_hull_meV_per_atom": 78, "magnetic_order": "none"}, "notes_on_the_results": {"notes": ["The parameters are for atoms at rest. Velocities are for the γ ray of 73 keV. The splitting has the sign of eQVzz, for the ground level's tabulated quadrupole moment Q of +751 mb (Stone, IAEA, INDC(NDS)-0833, 2021). A site's number counts its element's sites in the structure's order.", "By Löwdin's projections in the DFT code, Ir1's d orbitals hold 8.08 electrons, and dxy + dx²−y² − (dxz + dyz)/2 − dz² is −0.19, with z along the axis of Vzz; Ir2's d orbitals hold 8.07 electrons, and dxy + dx²−y² − (dxz + dyz)/2 − dz² is −0.14, with z along the axis of Vzz; Ir3's d orbitals hold 8.19 electrons, and dxy + dx²−y² − (dxz + dyz)/2 − dz² is +0.06, with z along the axis of Vzz. These counts move charge from anions to cations, so they compare only between sites with like neighbours, and to about 0.03 electron. A positive imbalance makes Vzz more positive, but uneven p orbitals, which aren't counted, often outweigh it.", "The isomer shift is against Ir metal, from the density at the nucleus by a straight line that is fitted to the measured shifts of 7 sites. So few sites make the known error itself unsure, and five of them are complex ions, which we calculated in salts of our own choice."]}, "run_times": {"this_property": ["r²SCAN single point with electric field gradients (10 atoms, 1,960 k-points): 2.2 min on 4 vCPUs (Intel Xeon).", "r²SCAN single point with electric field gradients on a coarser k-mesh as a check (10 atoms, 968 k-points): 85 s on 4 vCPUs (Intel Xeon).", "r²SCAN single point (10 atoms, 432 k-points): 40 s on 4 vCPUs (AMD EPYC).", "Together these used 17 vCPU-minutes."]}}